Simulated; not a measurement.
{"formula": "CoSO4", "space_group": "P3_121", "property": "effective masses", "method": {"name": "r²SCAN+U without spin–orbit coupling or phonons, as the bare bands' conductivity masses, averaged over each edge's carriers at 300 K", "program": "The DFT code and BoltzTraP2 26.3.1"}, "notes": ["A carrier's mass is the harmonic mean over directions.", "The distance to the next band is the least at one k-point, among the states within 0.1 eV of the edge.", "The masses are averaged over magnetic domains.", "The moments are held in their order, which a real crystal may have lost at 300 K. Another order, even of nearly the same energy, can halve or double a heavy mass.", "Values are capped at 50 mₑ. A heavier mass is only rough, and the interpolation's noise can make it far too light.", "These masses can depend strongly on the U, and with the same U two codes differed by a quarter in one of our tests. Real carriers in such a crystal may hop as small polarons, which are left out.", "The remaining notes are on the crystal's structure and ground state.", "In our tests on oxides, the gap in r²SCAN with a U missed measured ones by 0.5 eV on average, and was about as often too wide as too narrow.", "r²SCAN+U can choose the wrong magnetic order, or give one to a crystal that really has none."], "caution": "Some of these results are doubtful; see the notes after them.", "values": {"electron_mass_mₑ": "over 50", "electron_masses_by_direction_mₑ": {"in the ab plane": 46, "along c": "over 50"}, "electron_density_of_states_mass_mₑ": 19, "effective_density_of_conduction_states_at_300_K_per_cm3": 2e+21, "distance_to_the_next_conduction_band_of_its_spin_eV": 0.02, "hole_mass_mₑ": 41, "hole_masses_by_direction_mₑ": {"in the ab plane": "over 50", "along c": 21}, "hole_density_of_states_mass_mₑ": 18, "effective_density_of_valence_states_at_300_K_per_cm3": 1.8e+21, "distance_to_the_next_valence_band_of_its_spin_eV": 0.02}, "structure": {"cell": {"a": 4.879, "c": 11.536}, "sites": [["Co", "3a", 0.4641, 0, "1/3"], ["S", "3b", 0.4556, 0, "5/6"], ["O", "6c", 0.062, 0.6592, 0.2694], ["O", "6c", 0.1406, 0.7233, 0.8079]], "relaxed_in": "r²SCAN+U (U = 2.3 eV on Co)", "starting_structure": "a calculated one from the Alexandria database"}, "ground_state": {"method": "r²SCAN+U", "program": "dft", "energy_above_hull_meV_per_atom": 42, "magnetic_order": "antiferromagnetic"}, "notes_on_the_results": {"notes": ["Electrons: 45.7 mₑ in the ab plane and 110 along c, with a harmonic mean of 57. Their density-of-states mass, with all bands and valleys, is 18.6 mₑ. At the edge's own wavevector, the next band of its spin lies 0.04 eV higher. Among the states within 0.1 eV of the edge, that vertical distance falls to about 0.02 eV.", "Holes: 78 mₑ in the ab plane and 20.7 along c, with a harmonic mean of 40.5. Their density-of-states mass, with all bands and valleys, is 17.5 mₑ. At the edge's own wavevector, the next band of its spin lies 0.18 eV lower. Among the states within 0.1 eV of the edge, that vertical distance falls to about 0.02 eV.", "The magnetic cell is twice as large as the crystal's primitive cell. That folds the bands, so the next band can be the same one, brought from another wavevector.", "The remaining notes are on the crystal's structure and ground state.", "The crystal lies 42 meV per atom above another structure of this formula, one from the Materials Project in space group Cmcm."], "on_the_method": {"known_error": "We have no test on magnets or on bands as narrow as its electrons' and holes', whose masses depend strongly on the functional and the U, and whose real carriers often hop as small polarons."}}, "run_times": {"this_property": ["r²SCAN+U single point with band energies, 8 runs (36 atoms, 128 k-points, spin-polarised): from 51 s (bands at 40 k-points) to 4.2 min (bands at 160 k-points) on 16 vCPUs (AMD EPYC), summing to 20 min.", "BoltzTraP2, band interpolation and Boltzmann transport (36 atoms, 32 bands, 127 irreducible k-points): 11 s on 4 vCPUs (Intel Xeon).", "Together these used 5.5 vCPU-hours."]}}